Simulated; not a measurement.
{"formula": "K3NdV2O8", "space_group": "P2_1/m", "property": "surface energy and band edges", "of": {"face": "(1 0 0)", "termination": "half a plane of K, with O at 0.23 Å beneath it as cut"}, "method": {"name": "r²SCAN on a slab, with HSE06 for the band edges that are marked so", "program": "our DFT code", "known_error": "In our tests on ten faces, ionisation energies were on average 0.4 eV off in HSE06 and 0.8 in r²SCAN, and up to 1.1 and 1.7 too low (MgO), and seven faces' affinities 0.3 and 0.4 eV off on average, and up to 0.9 and 1.2; the surface energy is untested."}, "notes": ["The cut leaves half of one plane on each side, and a face that ends in a whole plane can have very different values.", "The cut breaks 27.2 K–O (2.63 to 3.31 Å) bonds per nm², for the two new faces together.", "The band edges leave out the 4f levels of Nd, which may really lie in the gap and set the ionisation energy or the affinity.", "The slab is bare and stoichiometric. A learned potential (PET-OMat) chose its cut and starting positions, from which r²SCAN relaxed it, with its middle held. A reconstruction may have been missed.", "The remaining notes are on the crystal's structure and ground state.", "Nd is calculated as trivalent, with its 4f electrons held in the core, so their moment and levels are left out. Its PAW file is pslibrary's, regenerated with an added f projector that was set by agreement with VASP.", "The gap in r²SCAN is usually too narrow, but the 4f levels that are left out, above all Pr's and Tb's, can really lie inside a wide gap, and make the real one narrower still."], "caution": "The crystal's structure or ground state is in some doubt; see the notes after the results.", "values": {"surface_energy_J_per_m2": 0.4, "ionisation_energy_eV": 5.1, "electron_affinity_eV": 1.07, "ionisation_energy_hse06_eV": 5.83, "electron_affinity_hse06_eV": 0.59, "gap_at_face_eV": 4.04, "tensile_surface_stress_averaged_over_directions_N_per_m": 0.2, "outer_atoms_move_out_from_slab_middle_A": {"K": -0.27}}, "structure": {"cell": {"a": 7.532, "b": 5.927, "c": 9.912, "beta": 90.72}, "sites": [["K", "2e", 0.0052, 0.25, 0.1911], ["K", "2e", 0.3129, 0.25, 0.9198], ["K", "2e", 0.8643, 0.25, 0.5875], ["Nd", "2e", 0.507, 0.25, 0.2921], ["V", "2e", 0.3062, 0.25, 0.5763], ["V", "2e", 0.7416, 0.25, 0.9134], ["O", "2e", 0.2088, 0.25, 0.4196], ["O", "2e", 0.5266, 0.25, 0.5437], ["O", "2e", 0.6726, 0.25, 0.0779], ["O", "2e", 0.9636, 0.25, 0.9073], ["O", "4f", 0.2497, 0.0129, 0.6652], ["O", "4f", 0.3386, 0.5127, 0.1672]], "relaxed_in": "r²SCAN", "starting_structure": "a calculated one from the Materials Project", "slab": {"atoms": 84, "thickness_A": 22.6, "surface_cell": {"a": 5.93, "b": 9.91, "gamma": 90.0}}}, "ground_state": {"method": "r²SCAN", "program": "our DFT code", "energy_above_hull_meV_per_atom": 0, "magnetic_order_without_4f_moments": "none"}, "notes_on_the_results": {"notes": ["The remaining notes are on the crystal's structure and ground state.", "Learned potentials relaxed some other structures of this formula and put them higher, and DFT didn't calculate them, so one may still be lower."]}, "run_times": {"this_property": ["The learned potential PET-OMat, first guess at the structure, which DFT may not use (28 atoms): 13 s on 4 vCPUs (AMD EPYC).", "The learned potential PET-OMat, screening and relaxations of candidate slabs, 3 runs (at most 128 atoms): from 3.0 min (1 face) to 15 min (14 faces) on 16 vCPUs (Intel Xeon), summing to 22 min.", "Our DFT code, r²SCAN relaxation in a fixed cell, 6 runs (cell with vacuum): from 24 s (56 atoms, 6 k-points, 6 steps) to 62 s (84 atoms, 9 k-points, 9 steps) on 16 vCPUs, summing to 4.4 min.", "Our DFT code, r²SCAN single point, 9 runs: from 10 s (28 atoms, 48 k-points) to 50 s (84 atoms, 8 k-points, cell with vacuum) on 16 vCPUs, summing to 4.0 min.", "Our DFT code, r²SCAN single point, 3 runs: from 25 s (28 atoms, 36 k-points) to 38 s (56 atoms, 3 k-points, cell with vacuum) on 4 vCPUs (AMD EPYC), summing to 94 s.", "Our DFT code, r²SCAN single point with band energies, 3 runs (84 atoms, cell with vacuum): from 70 s (8 k-points, bands at 18 k-points) to 82 s (12 k-points, bands at 22 k-points) on 16 vCPUs (AMD EPYC), summing to 3.8 min.", "Our DFT code, r²SCAN single point with band energies, 2 runs (28 atoms, 18 k-points, bands at 1 k-point): 16 s each on 4 vCPUs (AMD EPYC).", "Our DFT code, HSE06 single point with band energies (28 atoms, 18 k-points, bands at 4 k-points): 3.4 min on 16 vCPUs (Intel Xeon).", "Our DFT code, HSE06 single point, 3 runs (56 atoms, cell with vacuum): from 13 min (3 k-points) to 34 min (6 k-points) on 16 vCPUs (AMD EPYC), summing to 63 min.", "Together these used 27 vCPU-hours.", "These runs were for 3 cuts of its faces together."]}}